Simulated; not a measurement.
{"formula": "Ca2SiB2O7", "space_group": "P-42_1m", "property": "point defect", "of": {"defect": "Al on Si's site"}, "method": {"name": "HSE06 supercell at one k-point, with the atoms held where r²SCAN left them after a search in PBEsol, and corrected for its size", "program": "VASP 6.6.1, with our DFT code for the band gap and the permittivities, and pydefect 0.10.1 for the correction", "known_error": "Only two deep acceptors' levels were checked, which were 0.06 and 0.13 eV deeper than measured; it binds localised holes less deeply than our study in r²SCAN, by up to 2 eV in the widest gaps."}, "notes": ["Charges from +1 to −1 were calculated, in a supercell of 96 atoms whose images lie 10.0 Å apart. There, at one mean-value k-point, away from Γ, VASP relaxed eleven defect structures with PBEsol, and then, with r²SCAN, the best at each charge that the defect held. A relaxation stops, often at its first step in the second functional, once it is predicted to gain under 4 meV more in the first or 8 meV in the second, and that gain is counted. One that runs out of steps may have up to 50 meV left. The size correction (after Kumagai and Oba) uses a static permittivity of 7.6 to 9.4 by axis.", "Only the nearest neighbours are listed, so longer bonds may be left out.", "The remaining notes are on the crystal's structure and ground state.", "The gap in r²SCAN is typically 20 to 30% too narrow, by our tests."], "caution": "Some of these results are doubtful; see the notes after them.", "structure": {"cell": {"a": 7.103, "c": 4.806}, "sites": [["Ca", "4e", 0.1604, 0.6604, 0.4895], ["Si", "2a", 0, 0, 0], ["B", "4e", 0.3671, 0.8671, 0.0381], ["O", "2c", 0, 0.5, 0.8413], ["O", "4e", 0.3559, 0.8559, 0.7513], ["O", "8f", 0.0788, 0.1763, 0.813]], "relaxed_in": "r²SCAN", "starting_structure": "a measured one from the Crystallography Open Database"}, "values": {"host_band_gap_eV": 7.72, "stable_charges": [0, -1], "further_charges_may_be_stable": true, "transition_levels": [{"charges": "0/-1", "above_valence_band_eV": null, "below_conduction_band_eV": null}]}, "ground_state": {"method": "r²SCAN", "program": "our DFT code", "energy_above_hull_meV_per_atom": 0, "magnetic_order": "none"}, "notes_on_the_results": {"notes": ["VASP then ran HSE06 on three of the defect's structures and on the perfect cell, with the atoms held. Those are the states that were stable in r²SCAN or might become so, and the hybrid hasn't tested any other charge. The valence-band top is the perfect cell's highest level, moved by r²SCAN's step from its k-point to the true top, and the gap of 7.7 eV is HSE06's by our DFT code.", "As the Fermi level rises through the gap, the defect's charge goes from 0 to −1. (0/−1) isn't settled: at a charge of 0, the study in r²SCAN, with self-interaction taken out, traps its hole, and the hybrid binds it less than that study does, and by under 0.6 eV if at all, on a structure from that study. It isn't known whether the defect can turn positive.", "Counting from the valence-band top, the study from r²SCAN's energies, in the same gap, has (0/−1) at 1.31 eV. That study's energy at a charge of 0 isn't plain r²SCAN's, whose self-interaction tends to spread a carrier. The trapped hole's energy is taken from its orbital, as calculated in the same structure without that carrier.", "At a charge of −1, it has 4 O at 1.75 Å, where Si had 4 O at 1.64 Å.", "With self-interaction taken out, the study in r²SCAN traps a hole 1.31 eV from the valence-band top, at a charge of 0. Methods can differ by half an eV or more on such a carrier, even on one structure.", "These further numbers aren't settled. A state at a charge of 0 isn't counted, since a carrier is bound less than in r²SCAN with its self-interaction taken out. If it is counted, then by HSE06's own states, at 0 and −1, (0/−1) lies 0.53 eV above the valence-band top.", "No starting structure put a second hole into the first one's distortion, so a state with two may lie lower than any here, which would deepen its level or add one.", "HSE06 often makes so wide a gap too narrow, by a few tenths of an eV or, in the widest, by over 2 eV, so levels may lie further from one edge or both than is given, and one just inside the true gap may be missed."]}, "run_times": {"this_property": ["Our DFT code, r²SCAN single point (24 atoms, 48 k-points): 16 s on 4 vCPUs (Intel Xeon).", "Our DFT code, HSE06 single point with band energies (24 atoms, 36 k-points, bands at 1 k-point): 24 s on 16 vCPUs (AMD EPYC).", "Our DFT code, r²SCAN single point with band energies (24 atoms, 108 k-points, bands at 4 k-points): 21 s on 4 vCPUs (Intel Xeon).", "Our DFT code, r²SCAN DFPT Γ-point phonons, permittivity and Born charges with their ground state (24 atoms, 48 k-points, further k-points of its own for the field's response): 52 s on 16 vCPUs (AMD EPYC).", "pydefect, finite-size charge corrections, 15 runs: 1 to 2 s each on 4 vCPUs (AMD EPYC), summing to 22 s.", "Its runs, timed or not, include those on the perfect crystal, and the semilocal search for the defect's structures."]}}